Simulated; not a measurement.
{"formula": "Na2HfTeO6", "space_group": "R-3", "property": "electric field gradients and quadrupole couplings", "method": {"name": "r²SCAN", "program": "dft", "known_error": "In our tests on 74 crystals, 83 quadrupole couplings of various elements lay typically 10% from the measured ones, and within 25% four times in five, though small ones can be far off."}, "notes": ["The gradients are for atoms at rest. Vzz is the tensor's principal value of largest size. A coupling is the size of eQVzz/h, for the isotope's tabulated quadrupole moment Q (Stone, IAEA, INDC(NDS)-0833, 2021).", "Spin–orbit coupling is left out, which can move the gradients at and beside Hf and Te. In our tests it moved some heavy elements' by next to nothing, and Bi's in Bi₂Se₃ by over half.", "The remaining notes are on the crystal's structure and ground state.", "The gap in r²SCAN is typically 20 to 30% too narrow, by our tests."], "structure": {"cell": {"a": 5.504, "c": 13.571}, "sites": [["Na", "6c", 0, 0, 0.252], ["Hf", "3a", 0, 0, 0], ["Te", "3b", 0, 0, 0.5], ["O", "18f", 0.0146, 0.436, 0.2475]], "relaxed_in": "r²SCAN", "starting_structure": "a calculated one, made by putting other elements into a structure from the Materials Project or the Crystallography Open Database and relaxing it with the learned potential PET-OMat"}, "values": {"sites": {"Na": {"Vzz_1e21_V_per_m2": 1.03, "asymmetry": 0.0, "Vzz_axis": "along c", "isotope": "23Na", "quadrupole_coupling_size_MHz": 2.59, "highest_NQR_line_MHz": 1.3}, "Hf": {"Vzz_1e21_V_per_m2": 2.26, "asymmetry": 0.0, "isotope": "177Hf", "quadrupole_coupling_size_MHz": 184, "highest_NQR_line_MHz": 39.5}, "Te": {"Vzz_1e21_V_per_m2": -0.053, "asymmetry": 0.0}, "O": {"Vzz_1e21_V_per_m2": 11.2, "asymmetry": 0.03, "isotope": "17O", "quadrupole_coupling_size_MHz": 6.91, "highest_NQR_line_MHz": 2.07}}}, "ground_state": {"method": "r²SCAN", "program": "dft", "energy_above_hull_meV_per_atom": 0, "magnetic_order": "none"}, "run_times": {"this_property": ["r²SCAN single point with electric field gradients (10 atoms, 7×7×7 k-mesh): 7 s on 4 vCPUs (AMD EPYC)."]}}